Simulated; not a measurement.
{"formula": "TiVAu", "space_group": "P4/nmm", "property": "orbital make-up of the electronic states", "method": {"name": "r²SCAN, with Löwdin's projections of the states", "program": "our DFT code", "known_error": "In our tests on 61 crystals, our DFT code and VASP agreed within 0.05 eV on a centre and 1 point on a share nine times in ten, but another choice of orbitals often changes a share by 10 to 60% of itself, and typically moves a centre by 0.1 eV, or by 0.3 for an early metal's d and 0.7 for a metal's p."}, "notes": ["Our DFT code projects the states on free atoms' orbitals, made orthogonal by Löwdin's method, and our own script averages over energy, so counts and shares are approximate.", "A shell's centre is the mean energy of the middle 80% of its filled states, over all its element's atoms, and its marks are the means around their 10% and 90% points. Its count includes its share of the bonds, so a formally empty shell has one too.", "Energies are from the Fermi level, and states are counted down to −12 eV, or −17 for Ti 3d and V 3d. A shell may have gaps between its marks, so its centre is a mean and needn't be a level. Weight in a distant band can pull a mark far out, and the centre too.", "Densities of states are of both spins, and are converged to about 5%, except beside narrow peaks and in dips. Those at the Fermi level are averaged over about 0.1 eV, so beside a steep edge they take in its tail.", "The rest of the states lies in shells that aren't named, such as most elements' outer s, or in no orbital, as between the atoms. Most metals' empty p shells aren't projected on, so their neighbours' counts and shares take in part of that weight.", "These states are calculated without spin–orbit coupling, which would split Au 5d.", "The remaining notes are on the crystal's structure and ground state.", "r²SCAN can give a metal moments that are too large, or that the real one lacks, and can choose the wrong order.", "r²SCAN's large moments on V made several metals' volumes over 5% too large in our tests."], "structure": {"origin_choice": 2, "cell": {"a": 3.314, "c": 8.826}, "sites": [["Ti", "2c", 0.25, 0.25, 0.2453], ["V", "2c", 0.25, 0.25, 0.9293], ["Au", "2c", 0.25, 0.25, 0.5967]], "relaxed_in": "r²SCAN", "starting_structure": "a calculated one from the Alexandria database"}, "values": {"filled_shells": {"Ti 3d": {"electrons_per_atom": 2.9, "centre_eV": -1.8, "lower_mark_eV": -5.1, "upper_mark_eV": -0.3}, "V 3d": {"electrons_per_atom": 3.9, "centre_eV": -1.52, "lower_mark_eV": -2.7, "upper_mark_eV": -0.5}, "Au 5d": {"electrons_per_atom": 9.6, "centre_eV": -5.2, "lower_mark_eV": -6.6, "upper_mark_eV": -3.5}}, "states_at_the_fermi_level_per_eV_per_atom": 1.01, "mean_states_per_eV_per_atom_in_ranges_from_the_fermi_level": {"−1.5 to 0 eV": 0.99, "−0.3 to 0 eV": 0.72, "0 to 0.3 eV": 0.78, "0 to 1.5 eV": 0.98}, "shares_at_the_fermi_level_percent": {"Ti 3d": 47, "V 3d": 35, "Au 5d": 3, "the rest": 14}, "states_at_the_fermi_level_per_eV_per_atom_of_its_element": {"Ti 3d": 1.43, "V 3d": 1.08, "Au 5d": 0.098}}, "ground_state": {"method": "r²SCAN", "program": "our DFT code", "energy_above_hull_meV_per_atom": 34, "magnetic_order": "antiferromagnetic"}, "notes_on_the_results": {"notes": ["Within 1.5 eV of the Fermi level the density of states, per eV and atom and averaged over about 0.1 eV, is highest (1.96) at −1.35 eV. It stays above half of that from −1.48 to −1.12 eV. Within 1.5 eV of the Fermi level it is lowest (0.46) at −0.30 eV."]}, "run_times": {"this_property": ["Our DFT code, r²SCAN single point with density of states, 2 runs (6 atoms, 484 k-points, 3,200-point k-mesh for the density of states, spin-polarised): 63 to 68 s each on 16 vCPUs (AMD EPYC)."]}}